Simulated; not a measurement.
{"formula": "Sc4RuPd", "space_group": "P4/mmm", "property": "Mössbauer parameters", "of": {"nucleus": "99Ru"}, "method": {"name": "r²SCAN", "program": "dft", "known_error": "In our tests its isomer shifts missed 11 measured ones by 0.06 mm/s on average, of a range of 1.9."}, "notes": ["The parameters are for atoms at rest. Velocities are for the γ ray of 89.4 keV. The coupling is eQVzz, for the excited level's tabulated quadrupole moment Q of +231 mb (Stone, IAEA, INDC(NDS)-0833, 2021).", "The hyperfine field rests on the calculated magnetic order, leaves out its orbital and dipolar parts, which can be as large, and isn't given as a value. In our tests on two oxides, with parallel spins, it was 0.9 and 2.9 times the measured one.", "The isomer shift is against Ru metal, from the density at the nucleus by a straight line that is fitted to the measured shifts of 11 sites. Four of those are complex ions, which we calculated in salts of our own choice. We haven't compared this nucleus's calculated couplings with measured ones.", "The gradients are those of the magnetic state, whose order, uneven filling of the orbitals or slight distortion can give a site a gradient or an asymmetry that the structure's symmetry forbids.", "The remaining notes are on the crystal's structure and ground state.", "r²SCAN can give a metal moments that are too large, or that the real one lacks, and can choose the wrong order."], "caution": "The crystal's structure or ground state is in some doubt; see the notes after the results.", "structure": {"cell": {"a": 3.298, "c": 10.89}, "sites": [["Sc", "2g", 0, 0, 0.3522], ["Sc", "2h", 0.5, 0.5, 0.1375], ["Ru", "1a", 0, 0, 0], ["Pd", "1d", 0.5, 0.5, 0.5]], "relaxed_in": "r²SCAN", "starting_structure": "a calculated one from the Alexandria database"}, "values": {"sites": {"Ru": {"isomer_shift_mm_per_s": -0.08, "quadrupole_coupling_mm_per_s": 0.31, "Vzz_1e21_V_per_m2": 3.94, "asymmetry": 0, "Vzz_axis": "along c", "contact_hyperfine_field_T": null}}}, "ground_state": {"method": "r²SCAN", "program": "dft", "energy_above_hull_meV_per_atom": 72, "magnetic_order": "antiferromagnetic", "kind_of_order_is_decided_in_this_method": false}, "notes_on_the_results": {"notes": ["At Ru the calculation gives a contact hyperfine field of zero.", "By Löwdin's projections, Ru's d orbitals hold 7.59 electrons, and dxy + dx²−y² − (dxz + dyz)/2 − dz² is −0.08, with z along the axis of Vzz. These counts move charge from anions to cations, so they compare only between sites with like neighbours, and to about 0.03 electron. A positive imbalance makes Vzz more positive, but uneven p orbitals, which aren't counted, often outweigh it.", "The remaining notes are on the crystal's structure and ground state.", "The magnetic order is undecided, since the lowest states are too close to rank with confidence."]}, "run_times": {"this_property": ["r²SCAN single point with electric field gradients, 2 runs (12 atoms, spin-polarised): 23 s (484 k-points) and 45 s (784 k-points) on 16 vCPUs (AMD EPYC).", "r²SCAN single point (12 atoms, 484 k-points, spin-polarised): 23 s on 16 vCPUs (AMD EPYC).", "Together these used 24 vCPU-minutes."]}}